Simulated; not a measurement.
{"formula": "C9H12CuN2O7", "space_group": "P-1", "property": "band gap", "method": {"name": "HSE06, without phonons or spin–orbit coupling", "program": "dft", "known_error": "In our tests on nine magnetic oxides of copper, HSE06's gap was always wider than the measured one, by 1.4 eV on average."}, "notes": ["The least direct gap is taken within one spin.", "Excitations within a partly filled d shell can absorb light far below this gap.", "Coordinates of k are in the reciprocal axes of the conventional cell.", "The remaining notes are on the crystal's structure and ground state.", "r²SCAN binds monovalent Cu in oxides too weakly against divalent Cu and the metal, by about 0.1 eV for each Cu atom in our test against measurement. So it makes Cu₂O unstable against CuO and Cu, though the real one is stable.", "r²SCAN+rVV10 can choose the wrong magnetic order, or give one to a crystal that really has none."], "caution": "The crystal's structure or ground state is in some doubt; see the notes after the results.", "structure": {"cell": {"a": 7.688, "b": 8.378, "c": 10.223, "alpha": 71.03, "beta": 84.02, "gamma": 66.08}, "sites": [["N", "2i", -0.0047, 0.0084, 0.1939], ["N", "2i", 0.4128, 0.5929, 0.2473], ["H", "2i", 0.0554, 0.8718, 0.8868], ["H", "2i", 0.0882, 0.0164, 0.7237], ["H", "2i", 0.0292, 0.7349, 0.4365], ["H", "2i", 0.0829, 0.3153, 0.1333], ["H", "2i", 0.1294, 0.3955, 0.2578], ["H", "2i", 0.1705, 0.2569, 0.8741], ["H", "2i", 0.2052, 0.4138, 0.5963], ["H", "2i", 0.2688, 0.0633, 0.487], ["H", "2i", 0.3729, 0.0161, 0.6241], ["H", "2i", 0.3486, 0.0964, 0.848], ["H", "2i", 0.3639, 0.66, 0.7071], ["H", "2i", 0.5107, 0.2162, 0.5225], ["Cu", "2i", 0.5017, 0.2872, 0.9327], ["C", "2i", 0.1652, 0.8876, 0.1807], ["C", "2i", 0.1648, 0.6438, 0.4097], ["C", "2i", 0.1868, 0.3549, 0.166], ["C", "2i", 0.1871, 0.5227, 0.0496], ["C", "2i", 0.2464, 0.7027, 0.2859], ["C", "2i", 0.2602, 0.466, 0.4967], ["C", "2i", 0.3654, 0.1815, 0.2072], ["C", "2i", 0.4319, 0.3541, 0.4564], ["C", "2i", 0.4962, 0.5777, 0.6698], ["O", "2i", 0.0628, 0.675, 0.0508], ["O", "2i", 0.2504, 0.0386, 0.5865], ["O", "2i", 0.2657, 0.9225, 0.0788], ["O", "2i", 0.3034, 0.5089, 0.9516], ["O", "2i", 0.2946, 0.229, 0.8311], ["O", "2i", 0.3752, 0.0693, 0.3246], ["O", "2i", 0.501, 0.1496, 0.1237]], "relaxed_in": "r²SCAN+rVV10", "starting_structure": "a measured one from the Crystallography Open Database"}, "values": {"band_gap_eV": 4.2, "gap_type": "indirect, but nearly direct", "valence_top_at": "Γ", "conduction_bottom_at": "zone-boundary point k = (0.5, 0, 0)", "least_direct_gap_eV": 4.22, "least_direct_gap_at": "zone-boundary point k = (0.5, 0, 0)", "sizes_of_the_largest_moments_within_atomic_spheres_μB": {"Cu": 0.76}}, "ground_state": {"method": "r²SCAN+rVV10", "program": "dft", "energy_above_hull_meV_per_atom": 154, "band_gap_eV": 1.99, "magnetic_order": "ferromagnetic", "kind_of_order_is_decided_in_this_method": false}, "notes_on_the_results": {"notes": ["Both edges belong to the majority spin.", "The remaining notes are on the crystal's structure and ground state.", "Its volume ends 7% smaller than in the measured structure from which it began. The calculation leaves out thermal and zero-point expansion.", "The magnetic order is undecided, since the lowest states are too close to rank with confidence."]}, "run_times": {"this_property": ["HSE06 single point with band energies (62 atoms, 18 k-points, bands at 9 k-points, spin-polarised): 2.0 min on 32 vCPUs (Intel Xeon)."]}}